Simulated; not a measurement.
{"formula": "HfO2", "space_group": "P4_2/nmc", "property": "core-level binding energy in X-ray photoemission", "of": {"line": "O 1s"}, "method": {"name": "HSE06 without the valence electrons' spin–orbit coupling, with a core electron taken out of one atom in a supercell of 48 atoms, and the valence electrons relaxed (ΔSCF)", "program": "dft", "known_error": "In our tests without moments, this calculation in HSE06 missed 25 measured lines of B to Ti by 0.45 eV on average, mostly on the low side."}, "notes": ["The hole leaves the supercell charged. The DFT code adds 0.54 eV for its periodic images, with the electrons' permittivity of 4.4 to 4.9 that it gives in r²SCAN.", "Counted from the valence band's top, an energy tells as much of that top as of the atom's charge, and a spectrum that is counted from the Fermi level would lie higher.", "The energies are the calculation's own, with no measured line to set their scale. In the supercell, the DFT code's search for a lower state of the electrons was off. Satellites, vibrations and surfaces are left out.", "The remaining notes are on the crystal's structure and ground state.", "The gap in r²SCAN is typically 20 to 30% too narrow, by our tests."], "structure": {"origin_choice": 2, "cell": {"a": 3.577, "c": 5.203}, "sites": [["Hf", "2a", 0.75, 0.25, 0.75], ["O", "4d", 0.25, 0.25, 0.0539]], "relaxed_in": "r²SCAN", "starting_structure": "a calculated one from the Materials Project"}, "values": {"binding_energy_from_the_valence_band_top_eV": 526.39, "counted_from": "the valence band's top"}, "ground_state": {"method": "r²SCAN", "program": "dft", "energy_above_hull_meV_per_atom": 48, "magnetic_order": "none"}, "notes_on_the_results": {"notes": ["The same calculation in plain r²SCAN gives 527.78 eV. Part of that difference is the core's own, and alike in all of the element's crystals.", "The remaining notes are on the crystal's structure and ground state.", "The crystal lies 48 meV per atom above another structure of this formula, a measured one (COD 1528988) in space group P2_1/c."]}, "run_times": {"this_property": ["HSE06 single point (6 atoms, 64 k-points): 7 s on 16 vCPUs (AMD EPYC).", "r²SCAN DFPT permittivity and Born charges with their ground state (6 atoms, 150 k-points, further k-points of its own for the field's response): 22 s on 4 vCPUs (Intel Xeon).", "pydefect, image-charge correction: 2 s on 4 vCPUs (Intel Xeon).", "HSE06 ΔSCF core-level binding energy from a ground state and a spin-polarised core-hole run (48 atoms, 2×2×2 k-mesh): 10 min on 16 vCPUs (AMD EPYC).", "r²SCAN single point (6 atoms, 64 k-points): 4 s on 4 vCPUs (AMD EPYC).", "r²SCAN ΔSCF core-level binding energy from a ground state and a spin-polarised core-hole run (48 atoms, 2×2×2 k-mesh): 25 s on 16 vCPUs (AMD EPYC).", "Together these used 2.9 vCPU-hours."]}}